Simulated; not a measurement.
{"material": "amorphous SiO₂/largely crystalline HfO₂ with an oxide layer of 75% Sm and 25% Ta", "family": "dipole layers between amorphous silica and largely crystalline hafnia", "design": {"dopant": "Sm", "codopant": "Ta", "share": 25}, "added_cations_1e14_per_cm2": {"Sm": 5.44, "Ta": 1.81}, "method": "Learned potentials made this structure. NEP89 quenched the two films, and PET-MAD relaxed them, and then, with every mass set to 25 u, melted the middle of the stack at 5000 K, held it at 3200 K for 4.5 ps, cooled it to 1400 K in 9 ps and then to 100 K, and relaxed it. r²SCAN in our DFT code at 500 eV (PAW, Γ point, dipole correction) then relaxed it for up to 12 steps, towards 0.12 eV/Å. Atoms tagged 0 stayed where the potentials put them, and those tagged 2 moved as one body. The undoped stacks' and crystalline oxides' values were calculated beforehand in our DFT code, with the same PAW files. A threshold shift is the vacuum step of a blank, which is the same stack with a layer of HfO₂, less this stack's. The learned potential is poor for open 4f shells, so it melted Y in place of Sm, and only the DFT relaxation tells the two apart. There Sm is trivalent, with its 4f electrons held in the core, so their levels are left out of the gap.", "check_against_measurements": "This method missed its check: for six elements, differences between mean shifts were 0.32 V off, where 0.25 was allowed and predicting no change gives 0.44. That supports a large change's direction, and not its size. The other quantities are unchecked. No measured shift was compared for Sm.", "limits": "There is no silicon channel, gate metal or fixed charge, and the layer was put at the interface by hand. The potentials have no explicit long-range electrostatics. PET-MAD's energies favour large dipoles more than r²SCAN's do, so it probably exaggerates differences between layers. The slab's free faces can set its gap. The melt's height is fixed by an assumed volume for each oxide, which the added thickness mostly repeats.", "note": "This is one small glass. Its step scatters from glass to glass by 0.6 to 1.2 V, depending on the layer, so only the mean of many is a prediction. A state's shares are as our DFT code divides it among the atoms, and another division would give other shares.", "caution": "Some of these results are doubtful; see the notes after them.", "zero_of_the_shifts": "The blank only adds HfO₂ to HfO₂, which should shift nothing, yet its vacuum step lies 0.26 ± 0.05 V from that of the stack with no layer, for an unknown cause. So the zero of these shifts is unsure by about that much, and those from the blank were mostly more negative than the measured ones.", "threshold_shift_of_all_cells_V": {"mean": -0.351, "standard_error": 0.07, "cells": 128, "mean_from_the_stack_with_no_layer": -0.087}, "r2SCAN": {"vacuum_step_hafnia_less_silica_eV": -0.776, "slab_gap_eV": 3.82, "highest_filled_state_shares": {"O": 0.95, "Si": 0.0, "Hf": 0.05, "Sm": 0.0, "Ta": 0.0}, "lowest_empty_state_shares": {"O": 0.35, "Si": 0.03, "Hf": 0.03, "Sm": 0.04, "Ta": 0.55}, "threshold_shift_V": -0.884, "largest_force_left_eV_per_angstrom": 0.117, "dopants": {"Sm": {"effective_coordination_number": 5.55, "oxygen_bond_angstrom": 2.339, "share_of_its_oxygens_on_Si": 0.26, "share_of_its_oxygens_on_Hf": 0.74}, "Ta": {"effective_coordination_number": 4.93, "oxygen_bond_angstrom": 1.944, "share_of_its_oxygens_on_Si": 0.36, "share_of_its_oxygens_on_Hf": 0.36}}, "Si_O_Si_bridges": 43, "oxygens_on_one_Si": 10, "O_O_bonds": 0}, "structure_from_the_learned_potentials": {"cell_angstrom": [10.5, 10.5, 29.0], "elements": "O O O O O O Si O O O O Si O Si O O O O O O Si Si O O O Si O O Si Si O O Si O O O Si Si O O O Si O Si O Si O O O O O Si Si Si O O Si Si O Si O Si O Si O O O Si O O O Si O Hf Hf O O Hf O Hf Hf O O Hf O O Hf O O O O O Hf Hf Hf O O O O O O Hf O Hf O O O Hf O Hf O Hf Hf Hf O O Hf O O O O O O Hf O O O O O O O O Hf O O O Hf Hf O O Hf Hf O O O O Sm O Sm O O Ta Sm O Ta O O O Sm Sm O O Sm O O O", "tags": "0111001010010010101010111001010000101100101101000110011100100100110111011222112211222222211111112221222212221112211111212111122211211221212221111111111111111111111111", "positions_angstrom": [[5.513, 0.102, 5.458], [9.372, 0.796, 9.716], [0.076, 6.274, 12.086], [6.329, 7.267, 10.258], [1.048, 9.253, 6.221], [4.401, 6.578, 8.346], [4.361, 3.426, 9.63], [0.268, 1.223, 5.417], [6.244, 10.12, 14.938], [9.171, 1.807, 7.403], [7.974, 6.078, 5.289], [5.934, 8.607, 14.29], [6.774, 4.021, 6.267], [9.333, 6.546, 8.03], [8.313, 0.372, 12.106], [2.059, 8.61, 8.535], [9.501, 8.608, 11.595], [5.366, 3.629, 8.348], [9.395, 6.685, 9.673], [2.837, 3.448, 8.908], [5.133, 7.689, 9.27], [8.251, 4.642, 6.067], [4.448, 4.496, 10.872], [8.001, 6.531, 12.006], [3.978, 2.801, 12.85], [6.03, 10.327, 8.472], [4.247, 4.987, 6.304], [7.487, 2.431, 11.0], [10.263, 1.562, 8.555], [2.441, 8.292, 10.035], [8.074, 7.434, 7.476], [4.642, 2.486, 6.05], [9.298, 1.867, 5.783], [9.106, 3.44, 5.345], [0.386, 0.108, 12.81], [2.879, 0.58, 5.957], [7.974, 0.981, 10.55], [1.562, 5.892, 11.522], [4.71, 0.629, 7.931], [7.489, 8.835, 5.362], [4.373, 8.41, 14.647], [4.408, 0.924, 6.341], [1.894, 6.803, 10.258], [1.846, 9.906, 12.54], [7.22, 0.104, 7.418], [3.434, 1.766, 11.722], [5.75, 8.758, 8.235], [9.016, 5.047, 7.456], [2.831, 7.26, 6.401], [1.98, 1.988, 11.019], [1.744, 9.291, 11.062], [1.318, 0.357, 6.337], [1.547, 7.996, 7.128], [1.633, 3.202, 9.988], [2.7, 6.057, 12.662], [1.401, 4.406, 11.013], [7.268, 7.373, 6.042], [4.265, 6.544, 6.724], [6.713, 0.143, 9.91], [5.257, 3.793, 6.736], [1.049, 0.831, 7.874], [6.523, 7.19, 11.854], [5.643, 7.14, 6.082], [7.098, 10.354, 5.806], [4.458, 1.962, 10.448], [4.037, 8.383, 10.248], [0.276, 7.023, 7.41], [9.438, 9.818, 12.675], [6.414, 8.581, 12.728], [0.27, 2.94, 9.203], [8.124, 0.929, 5.145], [9.365, 7.015, 11.271], [2.197, 9.595, 20.156], [0.456, 1.762, 23.425], [0.456, 7.017, 23.423], [5.708, 2.915, 23.846], [0.456, 7.312, 18.718], [7.967, 9.56, 15.984], [9.21, 8.166, 23.848], [9.207, 9.602, 22.319], [0.708, 0.626, 19.682], [9.187, 10.075, 20.097], [2.201, 8.164, 23.849], [7.456, 7.018, 23.428], [7.455, 0.513, 21.838], [3.955, 0.512, 21.836], [2.206, 4.351, 22.326], [5.706, 8.166, 23.855], [9.206, 5.724, 23.796], [5.777, 4.626, 20.121], [1.378, 4.659, 17.589], [7.311, 3.01, 15.939], [3.925, 0.389, 19.689], [2.714, 7.052, 14.582], [7.205, 0.502, 19.614], [6.571, 4.936, 17.578], [7.459, 3.239, 22.031], [3.956, 5.764, 21.841], [0.459, 5.755, 21.843], [4.603, 2.036, 16.232], [0.458, 3.23, 22.034], [3.955, 7.015, 23.427], [5.703, 0.475, 23.793], [2.205, 9.6, 22.318], [3.684, 9.834, 17.956], [0.456, 8.479, 22.025], [2.209, 5.722, 23.797], [5.708, 4.355, 22.322], [7.592, 9.78, 18.0], [9.336, 8.551, 18.695], [4.038, 5.428, 14.723], [5.706, 9.603, 22.324], [9.21, 4.353, 22.325], [7.638, 5.235, 19.349], [1.846, 3.67, 14.152], [2.375, 1.65, 19.533], [5.769, 2.968, 17.563], [2.027, 8.085, 16.348], [2.204, 2.912, 23.854], [4.031, 3.964, 17.917], [3.956, 3.238, 22.037], [9.217, 4.399, 20.279], [2.178, 4.426, 20.218], [3.892, 5.15, 19.514], [9.239, 4.588, 17.878], [9.205, 0.472, 23.792], [3.957, 8.486, 22.038], [0.455, 0.505, 21.84], [7.642, 2.222, 18.533], [0.577, 9.892, 18.091], [7.455, 5.765, 21.844], [9.156, 0.684, 16.193], [2.239, 8.337, 18.398], [9.206, 2.914, 23.851], [5.704, 5.724, 23.796], [5.39, 1.592, 19.063], [7.456, 1.769, 23.421], [0.43, 4.073, 19.226], [7.455, 8.486, 22.037], [2.205, 0.47, 23.79], [3.955, 1.765, 23.422], [8.964, 2.594, 17.006], [5.697, 9.84, 20.221], [8.113, 7.094, 19.131], [10.394, 2.212, 18.692], [0.053, 3.126, 15.824], [10.446, 6.183, 16.76], [6.901, 7.693, 15.247], [7.561, 2.509, 13.111], [2.106, 0.877, 15.769], [1.029, 6.02, 14.868], [0.085, 4.232, 14.296], [4.035, 10.481, 15.895], [9.075, 5.328, 15.149], [4.46, 4.688, 12.928], [3.51, 6.933, 18.861], [3.181, 0.364, 12.558], [9.412, 8.291, 16.655], [6.969, 5.349, 15.423], [0.587, 9.909, 15.672], [1.888, 8.815, 13.744], [9.126, 9.418, 14.208], [2.504, 3.115, 16.2], [6.181, 4.148, 13.593], [5.388, 6.335, 12.551], [9.472, 3.329, 13.118]]}, "structure_after_r2SCAN": {"cell_angstrom": [10.5, 10.5, 29.0], "elements": "O O O O O O Si O O O O Si O Si O O O O O O Si Si O O O Si O O Si Si O O Si O O O Si Si O O O Si O Si O Si O O O O O Si Si Si O O Si Si O Si O Si O Si O O O Si O O O Si O Hf Hf O O Hf O Hf Hf O O Hf O O Hf O O O O O Hf Hf Hf O O O O O O Hf O Hf O O O Hf O Hf O Hf Hf Hf O O Hf O O O O O O Hf O O O O O O O O Hf O O O Hf Hf O O Hf Hf O O O O Sm O Sm O O Ta Sm O Ta O O O Sm Sm O O Sm O O O", "tags": "0111001010010010101010111001010000101100101101000110011100100100110111011222112211222222211111112221222212221112211111212111122211211221212221111111111111111111111111", "positions_angstrom": [[5.513, 0.102, 5.458], [9.362, 0.814, 9.704], [0.17, 6.216, 12.018], [6.326, 7.057, 10.19], [1.048, 9.253, 6.221], [4.401, 6.578, 8.346], [4.36, 3.384, 9.598], [0.268, 1.223, 5.417], [6.399, 10.174, 14.572], [9.171, 1.807, 7.403], [7.974, 6.078, 5.289], [6.025, 8.627, 14.042], [6.774, 4.021, 6.267], [9.333, 6.546, 8.03], [8.345, 0.241, 12.021], [2.059, 8.61, 8.535], [9.579, 8.538, 11.466], [5.366, 3.629, 8.348], [9.43, 6.616, 9.646], [2.837, 3.448, 8.908], [5.17, 7.659, 9.257], [8.251, 4.642, 6.067], [4.449, 4.436, 10.85], [8.084, 6.442, 11.948], [4.029, 2.629, 12.787], [6.03, 10.327, 8.472], [4.247, 4.987, 6.304], [7.408, 2.351, 11.088], [10.263, 1.562, 8.555], [2.495, 8.178, 9.986], [8.074, 7.434, 7.476], [4.642, 2.486, 6.05], [9.298, 1.867, 5.783], [9.106, 3.44, 5.345], [0.455, 0.05, 12.677], [2.879, 0.58, 5.957], [7.959, 0.972, 10.549], [1.659, 5.838, 11.44], [4.71, 0.629, 7.931], [7.489, 8.835, 5.362], [4.484, 8.377, 14.426], [4.408, 0.924, 6.341], [1.976, 6.666, 10.112], [1.899, 9.813, 12.445], [7.22, 0.104, 7.418], [3.454, 1.664, 11.622], [5.75, 8.758, 8.235], [9.016, 5.047, 7.456], [2.831, 7.26, 6.401], [1.992, 1.898, 10.94], [1.741, 9.096, 11.035], [1.318, 0.357, 6.337], [1.547, 7.996, 7.128], [1.636, 3.153, 9.966], [2.85, 6.097, 12.502], [1.446, 4.334, 11.015], [7.268, 7.373, 6.042], [4.265, 6.544, 6.724], [6.714, 0.111, 9.9], [5.257, 3.793, 6.736], [1.049, 0.831, 7.874], [6.58, 7.026, 11.78], [5.643, 7.14, 6.082], [7.098, 10.354, 5.806], [4.461, 1.906, 10.352], [4.078, 8.337, 10.247], [0.276, 7.023, 7.41], [9.515, 9.745, 12.536], [6.458, 8.502, 12.482], [0.267, 2.949, 9.18], [8.124, 0.929, 5.145], [9.438, 6.947, 11.228], [2.313, 9.469, 19.91], [0.578, 1.597, 23.152], [0.579, 6.852, 23.15], [5.831, 2.75, 23.573], [0.54, 7.246, 18.557], [8.036, 9.517, 15.784], [9.332, 8.002, 23.574], [9.33, 9.437, 22.046], [0.832, 0.552, 19.435], [9.295, 9.987, 19.849], [2.324, 8.0, 23.576], [7.578, 6.854, 23.155], [7.578, 0.348, 21.565], [4.078, 0.348, 21.563], [2.329, 4.186, 22.053], [5.829, 8.001, 23.582], [9.329, 5.56, 23.523], [5.896, 4.449, 19.853], [1.522, 4.663, 17.412], [7.462, 2.968, 15.728], [4.047, 0.246, 19.421], [2.802, 6.99, 14.465], [7.31, 0.432, 19.373], [6.673, 4.893, 17.347], [7.582, 3.074, 21.758], [4.079, 5.599, 21.568], [0.582, 5.591, 21.57], [4.819, 2.069, 15.909], [0.58, 3.065, 21.761], [4.078, 6.85, 23.154], [5.826, 0.31, 23.52], [2.328, 9.435, 22.045], [3.747, 9.71, 17.696], [0.579, 8.315, 21.752], [2.331, 5.558, 23.524], [5.83, 4.19, 22.049], [7.675, 9.739, 17.766], [9.427, 8.465, 18.482], [4.003, 5.266, 14.673], [5.828, 9.438, 22.051], [9.332, 4.188, 22.052], [7.745, 5.138, 19.117], [1.858, 3.677, 13.684], [2.518, 1.516, 19.309], [5.9, 2.922, 17.341], [2.08, 7.908, 16.189], [2.327, 2.747, 23.581], [4.165, 3.898, 17.685], [4.079, 3.073, 21.764], [9.315, 4.276, 20.022], [2.322, 4.274, 19.967], [4.016, 5.052, 19.294], [9.327, 4.516, 17.643], [9.328, 0.307, 23.518], [4.08, 8.322, 21.765], [0.578, 0.341, 21.567], [7.766, 2.182, 18.319], [0.683, 9.814, 17.868], [7.578, 5.6, 21.57], [9.208, 0.681, 15.932], [2.335, 8.205, 18.211], [9.329, 2.749, 23.578], [5.827, 5.559, 23.523], [5.497, 1.433, 18.725], [7.579, 1.604, 23.148], [0.558, 4.042, 19.008], [7.578, 8.322, 21.764], [2.327, 0.305, 23.517], [4.078, 1.6, 23.149], [9.109, 2.558, 16.812], [5.825, 9.728, 19.952], [8.209, 7.0, 18.888], [10.545, 2.167, 18.46], [0.17, 3.215, 15.605], [10.52, 6.131, 16.481], [6.973, 7.757, 15.052], [7.442, 2.144, 13.333], [2.199, 0.972, 15.532], [1.165, 5.916, 14.612], [0.076, 4.142, 13.972], [4.126, 10.498, 15.636], [9.142, 5.327, 14.767], [4.438, 4.54, 12.854], [3.644, 6.843, 18.663], [3.247, 0.236, 12.404], [9.471, 8.264, 16.454], [6.984, 5.359, 15.136], [0.673, 9.896, 15.487], [1.969, 8.786, 13.686], [9.22, 9.307, 14.049], [2.666, 3.261, 15.866], [6.1, 3.938, 13.518], [5.558, 6.171, 12.649], [9.42, 3.034, 13.057]]}, "notes_on_the_results": {"known_limit": "Where our DFT code holds a lanthanide's 4f shell in the core, it uses pslibrary's PAW files with an added f projector. That projector was set by agreement with VASP, so a repeat in VASP isn't wholly independent. "}, "run_times": ["melt and quench of 2 cells with the learned potential PET-MAD, 64 runs (166 atoms): 3,091 to 5,809 s each on 4 vCPUs (AMD EPYC, Intel Xeon).", "r²SCAN relaxation in our DFT code, 128 runs (166 atoms): 147 to 1,119 s each on 16 vCPUs (AMD EPYC, Intel Xeon).", "HSE06 single point in our DFT code, 4 runs (166 atoms): 480 to 665 s each on 16 vCPUs (AMD EPYC)."]}